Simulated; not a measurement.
{"formula": "Ag2Mn2AlS6", "space_group": "C2/m", "property": "Bader charges", "method": {"name": "r²SCAN, with Bader's analysis of the density", "program": "our DFT code", "known_error": "In our tests on over 100 crystals, our DFT code's and VASP's mean charges of an element differed by 0.01 e in the median, and by about 0.3 e at most, in perchlorates, where our DFT code's match a calculation with all the electrons."}, "notes": ["A Bader charge is not an oxidation state: in a salt it's usually smaller, and in an alloy it also counts how the atoms share the space.", "Our own script averages the atoms' charges, and gives any maximum of the density on a bond between two like atoms of a non-metal or metalloid to those atoms.", "Electrons between the atoms, as in an electride, count as an atom's unless the density has a maximum there.", "The remaining notes are on the crystal's structure and ground state.", "Without a U, r²SCAN can turn an insulating sulfide or selenide with moments into a metal, as r²SCAN did GaV₄S₈ in our tests, though most such metals had no gap in HSE06 either.", "r²SCAN can give a metal moments that are too large, or that the real one lacks, and can choose the wrong order."], "caution": "The crystal's structure or ground state is in some doubt; see the notes after the results.", "values": {"mean_charges_e": {"Ag": 0.54, "Mn": 1.35, "Al": 2.36, "S": -1.02}, "mean_basin_volumes_Å3": {"Ag": 18.5, "Mn": 9.7, "Al": 4.5, "S": 23.7}}, "structure": {"cell": {"a": 6.091, "b": 10.4, "c": 7.816, "beta": 124.75}, "sites": [["Ag", "4g", 0, 0.3437, 0], ["Mn", "4h", 0, 0.3333, 0.5], ["Al", "2c", 0, 0, 0.5], ["S", "4i", 0.4818, 0, 0.7041], ["S", "8j", 0.0037, 0.168, 0.2898]], "relaxed_in": "r²SCAN", "starting_structure": "a calculated one from the Alexandria database"}, "ground_state": {"method": "r²SCAN", "program": "our DFT code", "energy_above_hull_meV_per_atom": 46, "magnetic_order": "ferromagnetic"}, "notes_on_the_results": {"notes": ["The remaining notes are on the crystal's structure and ground state.", "The crystal's relaxation moved far from the starting structure."]}, "run_times": {"this_property": ["Our DFT code, r²SCAN single point with Bader charges (11 atoms, 8×8×8 k-mesh, spin-polarised): 56 s on 16 vCPUs (AMD EPYC)."]}}